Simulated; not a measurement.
{"formula": "K2CuPd3F12", "space_group": "C2/m", "property": "orbital make-up of the electronic states", "method": {"name": "r²SCAN+U (U = 3 eV on Cu), with Löwdin's projections of the states", "program": "our DFT code", "known_error": "In our tests on eleven compounds of Cr to Ni, VASP's U, which acts on other orbitals than our DFT code's, gave the d states 1 to 9 points more of the valence edge, in one made the lowest empty state another band's, and moved the d states' centre up by up to 0.4 eV and the anion's p down by up to 0.6 in the five where those were compared, while another choice of orbitals often changes a share by 10 to 60% of itself."}, "notes": ["Our DFT code projects the states on free atoms' orbitals, made orthogonal by Löwdin's method, and our own script averages over energy, so counts and shares are approximate.", "A shell's centre is the mean energy of the middle 80% of its filled states, over all its element's atoms, and its marks are the means around their 10% and 90% points. Its count includes its share of the bonds, so a formally empty shell has one too.", "What a shell has below the lowest energy that is counted, as in the 2s bands of N, O and F, is left out, so its count can be short.", "Energies are from the valence-band top, and states are counted down to −12 eV, or −17 for K 3p. A shell may have gaps between its marks, so its centre is a mean and needn't be a level. Weight in a distant band can pull a mark far out, and the centre too.", "The U lowers the filled states of the shell that it acts on and raises the empty ones, so these figures depend on its size.", "The shares of the highest filled and the lowest empty state are means over any states that are degenerate with them. Those within 0.3 eV can differ, since a flatter band nearby can outweigh that state.", "The rest of the states lies in shells that aren't named, such as most elements' outer s, or in no orbital, as between the atoms. Most metals' empty p shells aren't projected on, so their neighbours' counts and shares take in part of that weight.", "The remaining notes are on the crystal's structure and ground state.", "r²SCAN+U can choose the wrong magnetic order, or give one to a crystal that really has none.", "Where Cu is beyond divalent, the gap and the moments can be false: r²SCAN with a U gave both to LaCuO₃, whose films are paramagnetic metals (Wang et al., arXiv:2504.07369, 2025).", "With a U, an order of the d orbitals can distort a crystal far more than it really does."], "caution": "The crystal's structure or ground state is in some doubt; see the notes after the results.", "structure": {"cell": {"a": 12.596, "b": 7.376, "c": 7.914, "beta": 125.67}, "sites": [["K", "4i", 0.3628, 0, 0.7159], ["Cu", "2a", 0, 0, 0], ["Pd", "2c", 0, 0, 0.5], ["Pd", "4e", 0.25, 0.25, 0], ["F", "4i", 0.0749, 0, 0.3467], ["F", "4i", 0.355, 0, 0.0669], ["F", "8j", 0.126, 0.1873, 0.6749], ["F", "8j", 0.1269, 0.1849, 0.0939]], "relaxed_in": "r²SCAN+U (U = 3 eV on Cu)", "starting_structure": "a calculated one from the Alexandria database"}, "values": {"filled_shells": {"K 3p": {"electrons_per_atom": 6.0, "centre_eV": -12.44, "lower_mark_eV": -12.5, "upper_mark_eV": -12.4}, "Cu 3d": {"electrons_per_atom": 9.1, "centre_eV": -3.51, "lower_mark_eV": -6.0, "upper_mark_eV": -1.7}, "Pd 4d": {"electrons_per_atom": 8.0, "centre_eV": -2.93, "lower_mark_eV": -6.7, "upper_mark_eV": -0.8}, "F 2p": {"electrons_per_atom": 5.6, "centre_eV": -4.23, "lower_mark_eV": -6.4, "upper_mark_eV": -2.0}}, "shares_within_0.3_eV_of_the_valence_band_top_percent": {"Pd 4d": 52, "F 2p": 42, "Cu 3d": 3, "the rest": 3}, "shares_within_0.3_eV_of_the_conduction_band_bottom_percent": {"Pd 4d": 58, "F 2p": 36, "the rest": 5}, "shares_of_the_highest_filled_state_percent": {"Pd 4d": 50, "F 2p": 41, "Cu 3d": 6, "the rest": 3}, "shares_of_the_lowest_empty_state_percent": {"Pd 4d": 61, "F 2p": 33, "the rest": 6}}, "ground_state": {"method": "r²SCAN+U", "program": "our DFT code", "energy_above_hull_meV_per_atom": 61, "magnetic_order": "antiferromagnetic"}, "notes_on_the_results": {"notes": ["The highest energy at which K 3p holds most of the states is −12.36 eV, and the next band begins 4.40 eV above that.", "The remaining notes are on the crystal's structure and ground state.", "The crystal's relaxation began in space group R-3m with 18 atoms in the primitive cell, and didn't keep that symmetry.", "The electrons with a U may settle in several states, and this is the lowest that a search found in this cell.", "The crystal has moments on Pd, which has no U, and in our tests on such compounds the gap in r²SCAN+U was typically a third of HSE06's."]}, "run_times": {"this_property": ["Our DFT code, r²SCAN+U single point with density of states (36 atoms, 75 k-points, 405-point k-mesh for the density of states, spin-polarised): 3.8 min on 16 vCPUs (Intel Xeon)."]}}